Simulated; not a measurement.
{"formula": "Na2CaP4O12", "space_group": "P4/nbm", "property": "lattice thermal conductivity", "of": {"temperature_K": 300}, "method": {"name": "the phonons' Boltzmann equation with three-phonon, four-phonon and isotope scattering, and wave-like tunnelling between branches, on forces from r²SCAN", "program": "The DFT code, and phono3py 4.13, with our own scripts for the force constants, the four-phonon rates and the isotopes' scattering", "known_error": "In our test of r²SCAN near 300 K on 44 crystals that are bonded in three dimensions, it lay typically 13% above single crystals' measured values and 50% above polycrystals', and one in ten was off by a factor of 2. Our first tests had four-phonon rates from the quartic constants alone. With this record's method, on r²SCAN's or r²SCAN+rVV10's forces from the DFT code, 68 crystals' conductivities near 300 K lay a median of 12% above their measured values, and missed them by a factor of 1.3 on average. Most of those have no molecular ion."}, "notes": ["The conductivity is a mean over directions, for the perfect lattice as it is at 0 K, whether or not that survives to this temperature.", "The force constants were fitted to the forces in 38 randomly displaced supercells, with Born charges found by perturbation theory with r²SCAN.", "The strongest bonds set the cubic forces' share, which says little of a loosely held atom.", "The carriers' medians are weighted by the heat that each mode carries, and that of the free path needn't be the product of the other two. These medians follow whichever modes still carry the heat, so more scattering can raise them.", "Branches are counted from the lowest at each wavevector.", "The phonons' mesh has 175 wavevectors, and a listed mode's share of the heat is that of all its equivalent wavevectors together. The modes nearest Γ also stand for the longer waves that the mesh misses, so their shares, and those of the lowest frequencies, depend on the mesh. The four-phonon rates are sampled at random, so the lifetime and share of a mode that is scattered mostly that way can be far off.", "Tunnelling between branches is in the conductivity, and is left out of the shares of the heat and of the medians.", "An element's sites are numbered in the order in which the structure lists them.", "Wavevectors q are in the reciprocal axes of the conventional cell.", "The remaining notes are on the crystal's structure and ground state.", "The gap in r²SCAN is typically 20 to 30% too narrow, by our tests."], "values": {"conductivity_W_per_m_K": 2.4, "conductivity_by_axis_W_per_m_K": {"a": 2.3, "b": 2.3, "c": 2.6}, "isotopically_pure_conductivity_W_per_m_K": 2.4, "conductivity_in_100_nm_grains_W_per_m_K": 2.1, "conductivity_by_axis_within_one_100_nm_grain_W_per_m_K": {"a": 2.0, "b": 2.0, "c": 2.3}, "frequency_below_which_heat_is_carried_in_100_nm_grains_cm-1": {"50%": 109, "90%": 496}, "percent_of_heat_by_the_lowest_three_branches_in_100_nm_grains": 41, "lattice_thermal_diffusivity_mm2_per_s": 1.1, "isochoric_heat_capacity_MJ_per_m3_K": 2.24, "heat_carriers": {"median_free_path_nm": 7.9, "median_speed_km_per_s": 2.9, "median_lifetime_ps": 2.8, "percent_of_heat_capacity_that_carries_half_the_heat": 1.4}, "frequency_below_which_heat_is_carried_cm-1": {"50%": 75, "90%": 463}, "percent_of_heat_by_frequency_cm-1": {"0 to 100": 55, "100 to 200": 21, "200 to 300": 8, "300 to 400": 4, "400 to 500": 3, "500 to 600": 4, "over 600": 3}, "percent_of_heat_by_branch": {"1": 15, "2": 16, "3": 17, "4": 7, "5": 0, "6": 0, "7 to 114": 45}, "modes_that_carry_the_most_heat": [{"branch": 3, "at": "q = (1/5, 0, 0)", "equivalent_wavevectors": 4, "frequency_cm-1": 45, "speed_km_per_s": 6.2, "lifetime_ps": 11, "percent_of_heat": 7.1}, {"branch": 1, "at": "q = (1/5, 0, 1/7)", "equivalent_wavevectors": 8, "frequency_cm-1": 43, "speed_km_per_s": 3.4, "lifetime_ps": 12, "percent_of_heat": 5.2}, {"branch": 3, "at": "q = (0, 0, 1/7)", "equivalent_wavevectors": 2, "frequency_cm-1": 59, "speed_km_per_s": 5.8, "lifetime_ps": 9.0, "percent_of_heat": 3.8}, {"branch": 4, "at": "q = (1/5, 1/5, 0)", "equivalent_wavevectors": 4, "frequency_cm-1": 69, "speed_km_per_s": 6.6, "lifetime_ps": 5.8, "percent_of_heat": 3.7}, {"branch": 2, "at": "q = (1/5, 1/5, 1/7)", "equivalent_wavevectors": 8, "frequency_cm-1": 53, "speed_km_per_s": 3.6, "lifetime_ps": 8.4, "percent_of_heat": 3.3}, {"branch": 2, "at": "q = (1/5, 0, 0)", "equivalent_wavevectors": 4, "frequency_cm-1": 32, "speed_km_per_s": 4.5, "lifetime_ps": 9.1, "percent_of_heat": 3.1}, {"branch": 2, "at": "q = (1/5, 0, 1/7)", "equivalent_wavevectors": 8, "frequency_cm-1": 47, "speed_km_per_s": 4.0, "lifetime_ps": 5.2, "percent_of_heat": 3.0}, {"branch": 3, "at": "q = (1/5, 0, 1/7)", "equivalent_wavevectors": 8, "frequency_cm-1": 70, "speed_km_per_s": 5.0, "lifetime_ps": 3.1, "percent_of_heat": 2.9}], "heat_capacity_weighted_anharmonic_linewidth_percent_of_frequency": 2.6, "cubic_forces_at_classical_thermal_displacements_percent_of_harmonic": 13, "four_phonon_percent_of_heat_carrying_phonons_scattering": 20, "tunnelling_percent_of_conductivity": 20}, "structure": {"origin_choice": 2, "cell": {"a": 9.645, "c": 4.95}, "sites": [["Na", "4e", 0, 0, 0], ["Ca", "2a", 0.25, 0.25, 0], ["P", "8l", 0.5319, 0.25, 0.5], ["O", "8m", 0.1369, 0.8631, 0.3712], ["O", "16n", 0.0436, 0.1889, 0.2672]], "relaxed_in": "r²SCAN", "starting_structure": "a measured one from the Crystallography Open Database"}, "ground_state": {"method": "r²SCAN", "program": "dft", "energy_above_hull_meV_per_atom": 0, "magnetic_order": "none"}, "notes_on_the_results": {"notes": ["The isotopes' scattering is by Tamura's formula, with each atom's density of modes from our own sum over 8,771 wavevectors, in place of phono3py's widths.", "The four-phonon rates are our own sum of the golden rule. Beside the quartic constants, their amplitude has the cubic ones in second order, which cancel much of the quartic term where stiff bonds swing.", "Resonances, which the three-phonon rates already count, are subtracted from the four-phonon ones, and a rate that then falls below zero is set to zero.", "The conductivity would be 29% higher without four-phonon scattering, and unchanged in the relaxation-time approximation.", "Our own correction for the longest sound waves, which phono3py's mesh samples poorly, gives 11% of the conductivity.", "The grains' walls are taken to scatter every phonon. The conductivity in grains includes 0.48 W/(m K) of tunnelling, which was calculated again with the walls' scattering added to the modes' widths. The values by axis within one grain include tunnelling.", "Tunnelling isn't calculated again for the mean values without four-phonon scattering and with one isotope of each element, but is held at 0.48 W/(m K).", "By the fitted force constants, the lowest optical mode at Γ is 51 cm⁻¹, with 71% of its kinetic energy on O (63% on O2) and 21% on P; and the lowest mode of the waves that double the cell, at X, is 54 cm⁻¹, moving the atoms mostly along c, with 49% of its kinetic energy on O (35% on O2 and 14% on O1), 26% on P, 15% on Na and 10% on Ca. A mode can be low because its atoms are heavy, so these shares needn't show which atom is held most loosely.", "A separate calculation of its harmonic spectrum, by frozen waves, found no imaginary mode at its own wavevectors."]}, "run_times": {"this_property": ["Drawing of randomly displaced supercells: 4 s on 4 vCPUs (AMD EPYC).", "r²SCAN single point, 42 runs: from 11 s (114 atoms, 3 k-points) to 30 s (152 atoms, 4 k-points) on 16 vCPUs, summing to 14 min.", "r²SCAN DFPT permittivity and Born charges with their ground state (38 atoms, 24 k-points, further k-points of its own for the field's response): 26 s on 16 vCPUs (AMD EPYC).", "phono3py and our own script, phonon Boltzmann transport with three-phonon scattering and randomly sampled four-phonon processes, after a fit of force constants to given forces (38 atoms, 175 three-phonon q-points): 16 min on 16 vCPUs (Intel Xeon).", "Together these used 8.1 vCPU-hours."]}}